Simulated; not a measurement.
{"material": "amorphous SiO₂/largely crystalline HfO₂ with an oxide layer of 75% Ta and 25% Y", "family": "dipole layers between amorphous silica and largely crystalline hafnia", "design": {"dopant": "Ta", "codopant": "Y", "share": 25}, "added_cations_1e14_per_cm2": {"Ta": 5.44, "Y": 1.81}, "method": "Learned potentials made this structure. NEP89 quenched the two films, and PET-MAD relaxed them, and then, with every mass set to 25 u, melted the middle of the stack at 5000 K, held it at 3200 K for 4.5 ps, cooled it to 1400 K in 9 ps and then to 100 K, and relaxed it. r²SCAN at 500 eV (PAW, Γ point, dipole correction) then relaxed it for up to 12 steps, towards 0.12 eV/Å. Atoms tagged 0 stayed where the potentials put them, and those tagged 2 moved as one body. The undoped stacks' and crystalline oxides' values were calculated beforehand in the DFT code, with the same PAW files. A threshold shift is the vacuum step of a blank, which is the same stack with a layer of HfO₂, less this stack's.", "check_against_measurements": "This method missed its check: for six elements, differences between mean shifts were 0.32 V off, where 0.25 was allowed and predicting no change gives 0.44. That supports a large change's direction, and not its size. The other quantities are unchecked. Measured with Y alone, in other stacks: −0.14 V for 0.1 nm of its oxide, and −0.22 V for 0.7 nm (Zheng et al., IEEE Transactions on Electron Devices, 2022).", "limits": "There is no silicon channel, gate metal or fixed charge, and the layer was put at the interface by hand. The potentials have no explicit long-range electrostatics. PET-MAD's energies favour large dipoles more than r²SCAN's do, so it probably exaggerates differences between layers. The slab's free faces can set its gap. The melt's height is fixed by an assumed volume for each oxide, which the added thickness mostly repeats.", "note": "This is one small glass. Its step scatters from glass to glass by 0.6 to 1.2 V, depending on the layer, so only the mean of many is a prediction. A state's shares are as the DFT code divides it among the atoms, and another division would give other shares.", "zero_of_the_shifts": "The blank only adds HfO₂ to HfO₂, which should shift nothing, yet its vacuum step lies 0.26 ± 0.05 V from that of the stack with no layer, for an unknown cause. So the zero of these shifts is unsure by about that much, and those from the blank were mostly more negative than the measured ones. This layer's mean shift is negative from the blank and positive from the stack with no layer, so the calculation doesn't show which way it moves a threshold.", "threshold_shift_of_all_cells_V": {"mean": -0.207, "standard_error": 0.069, "cells": 126, "mean_from_the_stack_with_no_layer": 0.056}, "r2SCAN": {"vacuum_step_hafnia_less_silica_eV": -3.079, "slab_gap_eV": 0.772, "highest_filled_state_shares": {"Si": 0.06, "O": 0.94, "Hf": 0.0, "Ta": 0.0, "Y": 0.0}, "lowest_empty_state_shares": {"Si": 0.0, "O": 0.37, "Hf": 0.09, "Ta": 0.53, "Y": 0.0}, "threshold_shift_V": 1.478, "largest_force_left_eV_per_angstrom": 0.04, "dopants": {"Ta": {"effective_coordination_number": 4.74, "oxygen_bond_angstrom": 1.919, "share_of_its_oxygens_on_Si": 0.12, "share_of_its_oxygens_on_Hf": 0.69}, "Y": {"effective_coordination_number": 4.87, "oxygen_bond_angstrom": 2.212, "share_of_its_oxygens_on_Si": 0.45, "share_of_its_oxygens_on_Hf": 0.45}}, "Si_O_Si_bridges": 44, "oxygens_on_one_Si": 8, "O_O_bonds": 0}, "structure_from_the_learned_potentials": {"cell_angstrom": [10.5, 10.5, 30.0], "elements": "Si Si Si Si O Si O O O O O O O O Si O Si O O O O Si Si O Si O Si Si O Si O Si O O Si O O Si Si O Si O O O Si O Si O O O O O O O O Si O O O Si O O O O O O Si O O O Si O O O O Hf Hf Hf O O Hf O Hf O Hf O O Hf O O Hf Hf O O Hf Hf O O Hf Hf O O O O Hf O O Hf O Hf O O Hf O O O O O O O Hf O O O O Hf Hf O O O O O Hf Hf O O O O O O O O Hf Hf Ta Y O Ta O Ta O O O O O O Ta Y O Ta O O O O O O O O Ta O", "tags": "10110101010010101001100110010000001010010001110011011111001011010101111012222222211112211112212111111122111221212121221211121121221112221212222211111111111111111111111111", "positions_angstrom": [[7.193, 8.346, 13.311], [0.029, 0.477, 6.404], [4.405, 1.086, 10.993], [1.454, 0.954, 10.061], [0.359, 4.674, 5.764], [9.454, 2.6, 11.253], [9.82, 3.483, 7.787], [8.532, 1.678, 12.159], [0.684, 6.24, 7.974], [7.665, 8.109, 11.77], [0.181, 1.954, 5.752], [3.672, 9.9, 8.056], [9.856, 7.597, 10.151], [10.15, 7.222, 5.775], [4.583, 3.854, 9.72], [7.643, 7.976, 5.853], [10.255, 6.266, 9.307], [6.54, 6.491, 7.651], [8.519, 3.264, 5.484], [4.996, 10.336, 10.21], [3.294, 7.346, 14.343], [5.299, 6.483, 8.663], [2.772, 0.63, 7.454], [2.748, 0.997, 11.107], [9.035, 8.623, 11.079], [7.267, 3.893, 7.706], [9.726, 9.904, 8.925], [3.197, 4.432, 12.367], [4.418, 3.445, 8.155], [9.18, 8.419, 6.28], [9.658, 9.838, 5.604], [4.358, 3.107, 6.585], [4.987, 6.878, 5.573], [2.139, 1.494, 8.682], [0.364, 5.15, 11.971], [1.559, 10.446, 6.612], [5.9, 7.423, 13.538], [0.732, 6.16, 6.344], [6.57, 6.749, 6.063], [5.247, 7.965, 9.278], [3.713, 6.039, 6.235], [9.44, 8.628, 7.899], [3.912, 6.239, 7.839], [5.088, 2.465, 10.435], [4.112, 9.135, 9.475], [3.076, 3.021, 13.159], [8.556, 4.02, 8.661], [9.779, 0.637, 7.848], [6.969, 9.83, 13.803], [10.07, 6.335, 12.735], [2.232, 6.563, 5.842], [0.312, 1.926, 10.655], [5.482, 5.223, 9.707], [8.58, 7.886, 14.174], [8.523, 3.182, 10.034], [10.054, 7.763, 13.422], [7.074, 5.351, 5.413], [8.817, 5.601, 8.984], [9.992, 3.823, 12.199], [9.993, 3.36, 6.175], [0.56, 5.376, 10.393], [7.945, 10.076, 16.988], [3.708, 4.437, 5.887], [0.678, 10.059, 9.69], [3.584, 1.677, 6.496], [1.807, 5.173, 12.672], [7.146, 3.866, 6.081], [3.366, 4.248, 10.76], [2.91, 8.584, 10.323], [8.647, 9.875, 10.12], [4.677, 6.523, 14.084], [5.812, 2.971, 5.851], [5.927, 10.385, 19.186], [0.69, 6.678, 24.534], [7.693, 6.677, 24.527], [4.193, 0.059, 23.057], [5.942, 2.723, 24.157], [7.692, 0.061, 23.058], [5.942, 4.194, 22.764], [9.444, 6.722, 22.572], [9.441, 2.723, 24.164], [6.23, 8.011, 18.306], [0.644, 9.429, 19.034], [7.668, 5.5, 20.81], [4.43, 9.147, 18.454], [5.944, 6.721, 22.572], [9.443, 4.194, 22.773], [3.578, 1.396, 14.044], [7.86, 7.005, 16.492], [4.205, 5.597, 20.954], [7.714, 9.433, 19.157], [7.693, 5.308, 23.054], [7.688, 3.871, 24.584], [0.708, 5.641, 20.992], [0.693, 5.31, 23.06], [7.812, 4.1, 19.249], [4.132, 0.576, 21.005], [7.692, 0.19, 20.888], [0.894, 4.451, 19.382], [2.426, 1.553, 20.439], [1.051, 3.64, 17.492], [10.253, 1.139, 16.279], [2.439, 1.474, 22.575], [2.441, 9.447, 22.773], [9.435, 1.515, 20.455], [0.774, 0.239, 20.864], [4.148, 2.091, 19.05], [0.69, 0.061, 23.06], [5.944, 1.471, 22.574], [5.926, 6.861, 20.474], [2.438, 6.725, 22.576], [2.496, 5.755, 18.989], [4.192, 5.309, 23.056], [9.042, 2.64, 18.389], [4.194, 6.676, 24.53], [2.564, 8.855, 19.194], [9.441, 9.445, 22.768], [4.193, 3.868, 24.583], [9.433, 8.159, 18.627], [5.943, 9.443, 22.767], [5.922, 1.515, 20.416], [7.689, 7.999, 20.57], [4.439, 8.141, 20.421], [0.692, 1.428, 24.535], [9.537, 5.305, 19.064], [9.446, 6.856, 20.412], [2.442, 2.723, 24.16], [4.902, 1.011, 12.567], [7.691, 9.119, 24.585], [0.689, 9.121, 24.585], [0.644, 8.03, 20.509], [0.451, 2.778, 20.393], [2.57, 7.136, 20.483], [2.441, 7.973, 24.161], [4.193, 9.118, 24.584], [0.692, 3.871, 24.587], [1.652, 0.908, 18.543], [7.692, 1.428, 24.534], [1.003, 9.002, 16.966], [4.191, 1.426, 24.529], [2.442, 4.195, 22.771], [9.442, 1.474, 22.578], [5.943, 7.971, 24.157], [9.441, 7.972, 24.158], [2.363, 8.557, 15.519], [9.356, 8.484, 16.305], [0.553, 7.975, 14.68], [1.271, 1.907, 17.002], [7.798, 2.635, 20.65], [4.789, 2.006, 17.038], [4.239, 3.87, 17.335], [7.961, 2.112, 15.36], [2.66, 3.563, 20.213], [6.56, 1.955, 17.709], [5.292, 5.876, 18.77], [5.23, 6.007, 15.545], [8.37, 1.448, 16.97], [6.991, 1.377, 13.511], [5.806, 3.619, 19.892], [4.149, 4.267, 19.208], [9.418, 0.169, 18.943], [2.754, 2.028, 15.913], [7.118, 4.666, 17.453], [10.068, 8.95, 12.324], [4.216, 0.25, 17.231], [2.675, 10.134, 14.64], [4.396, 5.296, 13.065], [3.689, 8.215, 16.792], [6.307, 6.282, 17.06], [5.193, 1.879, 15.122]]}, "structure_after_r2SCAN": {"cell_angstrom": [10.5, 10.5, 30.0], "elements": "Si Si Si Si O Si O O O O O O O O Si O Si O O O O Si Si O Si O Si Si O Si O Si O O Si O O Si Si O Si O O O Si O Si O O O O O O O O Si O O O Si O O O O O O Si O O O Si O O O O Hf Hf Hf O O Hf O Hf O Hf O O Hf O O Hf Hf O O Hf Hf O O Hf Hf O O O O Hf O O Hf O Hf O O Hf O O O O O O O Hf O O O O Hf Hf O O O O O Hf Hf O O O O O O O O Hf Hf Ta Y O Ta O Ta O O O O O O Ta Y O Ta O O O O O O O O Ta O", "tags": "10110101010010101001100110010000001010010001110011011111001011010101111012222222211112211112212111111122111221212121221211121121221112221212222211111111111111111111111111", "positions_angstrom": [[7.131, 8.312, 13.271], [0.029, 0.477, 6.404], [4.409, 1.09, 10.951], [1.471, 0.918, 10.057], [0.359, 4.674, 5.764], [9.453, 2.552, 11.23], [9.82, 3.483, 7.787], [8.527, 1.621, 12.131], [0.684, 6.24, 7.974], [7.608, 8.073, 11.736], [0.181, 1.954, 5.752], [3.672, 9.9, 8.056], [9.85, 7.577, 10.159], [10.15, 7.222, 5.775], [4.571, 3.868, 9.707], [7.643, 7.976, 5.853], [10.256, 6.256, 9.3], [6.54, 6.491, 7.651], [8.519, 3.264, 5.484], [5.052, 10.411, 10.121], [3.186, 7.318, 14.298], [5.299, 6.483, 8.663], [2.772, 0.63, 7.454], [2.752, 1.056, 11.13], [8.99, 8.592, 11.055], [7.267, 3.893, 7.706], [9.726, 9.904, 8.925], [3.153, 4.433, 12.298], [4.418, 3.445, 8.155], [9.18, 8.419, 6.28], [9.658, 9.838, 5.604], [4.358, 3.107, 6.585], [4.987, 6.878, 5.573], [2.139, 1.494, 8.682], [0.32, 5.095, 11.956], [1.559, 10.446, 6.612], [5.799, 7.454, 13.526], [0.732, 6.16, 6.344], [6.57, 6.749, 6.063], [5.212, 7.959, 9.284], [3.713, 6.039, 6.235], [9.44, 8.628, 7.899], [3.912, 6.239, 7.839], [5.079, 2.517, 10.495], [4.096, 9.157, 9.51], [3.094, 3.031, 13.119], [8.556, 4.02, 8.661], [9.779, 0.637, 7.848], [6.989, 9.801, 13.792], [9.996, 6.255, 12.725], [2.232, 6.563, 5.842], [0.321, 1.887, 10.662], [5.482, 5.223, 9.712], [8.483, 7.774, 14.147], [8.529, 3.175, 10.034], [9.965, 7.682, 13.399], [7.074, 5.351, 5.413], [8.817, 5.601, 8.984], [9.986, 3.752, 12.213], [9.993, 3.36, 6.175], [0.522, 5.332, 10.386], [7.759, 10.016, 16.965], [3.708, 4.437, 5.887], [0.664, 10.044, 9.695], [3.584, 1.677, 6.496], [1.76, 5.141, 12.663], [7.146, 3.866, 6.081], [3.307, 4.258, 10.696], [2.943, 8.796, 10.473], [8.633, 9.86, 10.114], [4.58, 6.522, 14.009], [5.812, 2.971, 5.851], [5.754, 10.331, 19.159], [0.497, 6.632, 24.491], [7.501, 6.631, 24.484], [4.0, 0.013, 23.013], [5.75, 2.677, 24.114], [7.5, 0.014, 23.015], [5.75, 4.148, 22.721], [9.252, 6.676, 22.528], [9.249, 2.677, 24.12], [6.045, 7.944, 18.337], [0.465, 9.364, 18.985], [7.474, 5.442, 20.766], [4.237, 9.093, 18.442], [5.751, 6.675, 22.528], [9.25, 4.148, 22.73], [3.448, 1.328, 13.904], [7.633, 7.028, 16.482], [4.011, 5.527, 20.911], [7.531, 9.365, 19.128], [7.5, 5.262, 23.01], [7.496, 3.825, 24.541], [0.522, 5.575, 20.948], [0.5, 5.264, 23.016], [7.624, 4.038, 19.201], [3.936, 0.511, 20.959], [7.52, 0.13, 20.853], [0.695, 4.376, 19.33], [2.233, 1.503, 20.389], [0.876, 3.528, 17.464], [10.065, 1.071, 16.251], [2.246, 1.428, 22.531], [2.249, 9.401, 22.73], [9.24, 1.453, 20.405], [0.581, 0.189, 20.83], [3.972, 2.051, 19.034], [0.498, 0.015, 23.016], [5.752, 1.425, 22.53], [5.735, 6.796, 20.413], [2.246, 6.679, 22.532], [2.29, 5.688, 18.942], [4.0, 5.263, 23.012], [8.84, 2.575, 18.358], [4.002, 6.63, 24.486], [2.382, 8.796, 19.191], [9.249, 9.399, 22.724], [4.001, 3.822, 24.539], [9.252, 8.093, 18.601], [5.751, 9.397, 22.724], [5.722, 1.472, 20.353], [7.506, 7.936, 20.551], [4.248, 8.068, 20.42], [0.499, 1.382, 24.491], [9.348, 5.241, 19.029], [9.258, 6.802, 20.361], [2.25, 2.676, 24.116], [4.873, 0.948, 12.544], [7.498, 9.073, 24.541], [0.497, 9.074, 24.542], [0.454, 7.968, 20.476], [0.252, 2.723, 20.363], [2.372, 7.064, 20.44], [2.248, 7.927, 24.118], [4.0, 9.072, 24.54], [0.5, 3.825, 24.544], [1.476, 0.85, 18.502], [7.5, 1.382, 24.49], [0.846, 8.949, 16.954], [3.999, 1.38, 24.485], [2.25, 4.149, 22.727], [9.249, 1.428, 22.534], [5.75, 7.925, 24.114], [9.249, 7.926, 24.114], [2.237, 8.486, 15.474], [9.192, 8.443, 16.252], [0.437, 7.895, 14.685], [1.114, 1.812, 16.926], [7.598, 2.578, 20.612], [4.593, 1.934, 16.944], [4.029, 3.788, 17.283], [7.786, 2.07, 15.328], [2.458, 3.506, 20.176], [6.357, 1.903, 17.659], [5.041, 5.836, 18.703], [5.083, 5.947, 15.467], [8.176, 1.385, 16.926], [6.938, 1.34, 13.413], [5.619, 3.588, 19.847], [3.949, 4.198, 19.151], [9.239, 0.103, 18.904], [2.586, 1.949, 15.815], [6.922, 4.656, 17.432], [9.981, 8.9, 12.345], [4.008, 0.202, 17.246], [2.556, 10.065, 14.626], [4.35, 5.319, 12.967], [3.551, 8.138, 16.791], [6.093, 6.258, 17.015], [5.034, 1.744, 15.076]]}, "run_times": ["melt and quench of 2 cells with the learned potential PET-MAD, 64 runs (170 atoms): 2,291 to 6,774 s each on 4 vCPUs (AMD EPYC, Intel Xeon).", "r²SCAN relaxation, 128 runs (170 atoms): 118 to 1,296 s each on 16 vCPUs (AMD EPYC, Intel Xeon).", "HSE06 single point, 4 runs (170 atoms): 442 to 1,157 s each on 16 vCPUs (AMD EPYC)."]}